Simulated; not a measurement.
{"formula": "LaAgSnSe3", "space_group": "P2_1/m", "property": "refractive index and optical absorption", "method": {"name": "r²SCAN+rVV10 by independent particles, moved to HSE06's gap, without excitons, local fields, phonons or spin–orbit coupling", "program": "dft", "known_error": "In our tests on 54 crystals with direct gaps over 1.2 eV, it missed the refractive index measured below the gap by 3% on average, while Abbe numbers were about a quarter too high, and absorption near the edge was often only half the measured."}, "notes": ["r²SCAN+rVV10 misplaces the f levels of La, so the transitions from or to them are unreliable.", "The onsets share the error of HSE06's gap. In our tests on 80 compounds of Cu or Ag, HSE06 missed the measured gap by 0.35 eV on average, and was usually too narrow.", "Coordinates of k are in the reciprocal axes of the conventional cell.", "The remaining notes are on the crystal's structure and ground state.", "r²SCAN+rVV10 puts Cu's and Ag's filled d levels too high, so such a compound's gap is typically 0.6 to 1.1 eV too narrow, and can close."], "caution": "Some of these results are doubtful; see the notes after them.", "structure": {"cell": {"a": 8.651, "b": 4.12, "c": 9.221, "beta": 102.32}, "sites": [["Ag", "2e", 0.0921, 0.25, 0.0822], ["La", "2e", 0.1768, 0.25, 0.7271], ["Sn", "2e", 0.663, 0.25, 0.6589], ["Se", "2e", 0.0909, 0.25, 0.3749], ["Se", "2e", 0.5882, 0.25, 0.3481], ["Se", "2e", 0.7578, 0.25, 0.0211]], "relaxed_in": "r²SCAN+rVV10", "starting_structure": "a calculated one from the Alexandria database"}, "values": {"refractive_index_at_long_wavelengths": 3.13, "electronic_permittivity": 9.77, "refractive_index_at_589_nm": 3.82, "refractive_index_at_589_nm_by_polarisation": {"at 39° from a": 3.63, "along b": 3.75, "at 27° from c": 4.06}, "birefringence_at_long_wavelengths": 0.209, "birefringence_at_589_nm": 0.435, "abbe_number": null, "onset_of_direct_absorption_at_1_per_μm_eV": 2.05, "onset_above_band_gap_eV": 0.41, "onset_of_direct_absorption_at_10_per_μm_eV": 2.54, "direct_absorption_at_589_nm_per_μm": 2.2, "efficiency_of_an_ideal_solar_cell_0.5_μm_thick_by_direct_absorption_percent": 17.0}, "ground_state": {"method": "r²SCAN+rVV10", "program": "dft", "energy_above_hull_meV_per_atom": 82, "magnetic_order": "none"}, "notes_on_the_results": {"notes": ["Every transition is moved up by 0.26 eV, which makes the least direct gap 1.82 eV, as in HSE06. The band gap in HSE06 is 1.64 eV, and without phonons nothing is absorbed between the two.", "The transition across r²SCAN+rVV10's least direct gap, at the zone-boundary point k = (0.5, 0, −0.5), is weak: its Kane energy 2|p|²/m is 0.05 eV, as a mean over polarisations. The first transition at that point whose mean Kane energy is 1 eV or more lies 0.84 eV higher.", "Some polarisation reaches 1 per μm at 2.01 eV, and at 2.18 eV all of them do, a spread of 0.17 eV. The first polarisation lies at 13° from c and the last along b, 90° apart.", "Up to 9 eV, the mean ε₂, smoothed by 0.1 eV, has a peak of 15 at 3.7 eV.", "Light of 589 nm lies above the direct gap, so the index there is the real part of a complex one, which we haven't tested and which can change fast with the wavelength. The mean index rises by 0.6685 from 656 to 486 nm, for an Abbe number of 4.2, which doesn't count, since the crystal absorbs at or near those wavelengths.", "Sunlight (AM1.5G) offers 24.5 mA/cm² above the band gap of 1.64 eV, of which a film 500 nm thick on a mirror, with no reflection at its front, absorbs 13.9 by direct transitions. With only the radiative loss of a perfect absorber with that gap, a film's efficiency would be 17.0%."]}, "run_times": {"this_property": ["HSE06 single point with band energies (12 atoms, 48 k-points, bands at 5 k-points): 51 s on 16 vCPUs (AMD EPYC).", "r²SCAN+rVV10 single point with independent-particle optics, 2 runs (12 atoms, 60 k-points): 43 s (1 k-point for the optics, 46 empty bands) and 9.2 min (82 empty bands, k·p interpolation between the k-points) on 4 vCPUs (AMD EPYC).", "Together these used 53 vCPU-minutes."]}}